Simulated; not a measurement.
{"material": "amorphous SiO₂/largely crystalline HfO₂ with an oxide layer of 75% Mg and 25% Ga", "family": "dipole layers between amorphous silica and largely crystalline hafnia", "design": {"dopant": "Ga", "codopant": "Mg", "share": 75}, "added_cations_1e14_per_cm2": {"Ga": 1.81, "Mg": 5.44}, "method": "Learned potentials made this structure. NEP89 quenched the two films, and PET-MAD relaxed them, and then, with every mass set to 25 u, melted the middle of the stack at 5000 K, held it at 3200 K for 4.5 ps, cooled it to 1400 K in 9 ps and then to 100 K, and relaxed it. r²SCAN at 500 eV (PAW, Γ point, dipole correction) then relaxed it for up to 12 steps, towards 0.12 eV/Å. Atoms tagged 0 stayed where the potentials put them, and those tagged 2 moved as one body. The undoped stacks' and crystalline oxides' values were calculated beforehand in the DFT code, with the same PAW files. A threshold shift is the vacuum step of a blank, which is the same stack with a layer of HfO₂, less this stack's.", "check_against_measurements": "This method missed its check: for six elements, differences between mean shifts were 0.32 V off, where 0.25 was allowed and predicting no change gives 0.44. That supports a large change's direction, and not its size. The other quantities are unchecked. No measured shift was compared for Ga.", "limits": "There is no silicon channel, gate metal or fixed charge, and the layer was put at the interface by hand. The potentials have no explicit long-range electrostatics. PET-MAD's energies favour large dipoles more than r²SCAN's do, so it probably exaggerates differences between layers. The slab's free faces can set its gap. The melt's height is fixed by an assumed volume for each oxide, which the added thickness mostly repeats.", "note": "This is one small glass. Its step scatters from glass to glass by 0.6 to 1.2 V, depending on the layer, so only the mean of many is a prediction. A state's shares are as the DFT code divides it among the atoms, and another division would give other shares.", "zero_of_the_shifts": "The blank only adds HfO₂ to HfO₂, which should shift nothing, yet its vacuum step lies 0.26 ± 0.05 V from that of the stack with no layer, for an unknown cause. So the zero of these shifts is unsure by about that much, and those from the blank were mostly more negative than the measured ones. This layer's mean shift is negative from the blank and positive from the stack with no layer, so the calculation doesn't show which way it moves a threshold.", "threshold_shift_of_all_cells_V": {"mean": -0.257, "standard_error": 0.077, "cells": 128, "mean_from_the_stack_with_no_layer": 0.007}, "r2SCAN": {"vacuum_step_hafnia_less_silica_eV": 0.016, "slab_gap_eV": 4.407, "highest_filled_state_shares": {"O": 0.95, "Si": 0.0, "Hf": 0.05, "Mg": 0.01, "Ga": 0.0}, "lowest_empty_state_shares": {"O": 0.55, "Si": 0.09, "Hf": 0.27, "Mg": 0.04, "Ga": 0.04}, "threshold_shift_V": -0.47, "largest_force_left_eV_per_angstrom": 0.1, "dopants": {"Ga": {"effective_coordination_number": 4.42, "oxygen_bond_angstrom": 1.901, "share_of_its_oxygens_on_Si": 0.33, "share_of_its_oxygens_on_Hf": 0.67}, "Mg": {"effective_coordination_number": 4.68, "oxygen_bond_angstrom": 2.05, "share_of_its_oxygens_on_Si": 0.56, "share_of_its_oxygens_on_Hf": 0.72}}, "Si_O_Si_bridges": 39, "oxygens_on_one_Si": 18, "O_O_bonds": 0}, "structure_from_the_learned_potentials": {"cell_angstrom": [10.5, 10.5, 29.0], "elements": "O O Si Si Si O O O Si O O Si O O Si O Si O Si Si O O O O O Si O Si O O O O Si O Si Si O O Si O O O O Si O O O O O O Si O O Si O O O O O O Si O Si O Si Si O O O Si Si O O O O O O O Hf O O Hf O Hf O Hf Hf O Hf O Hf Hf O O Hf O O O Hf O O O O O O Hf O O Hf O O Hf O O Hf O Hf O Hf O Hf Hf Hf O Hf O Hf O O O Hf O O O O O O O O O Hf O O Hf Mg Mg Mg O O O Mg O Ga Mg O O Ga O O O Mg", "tags": "11100011100110011011101000011110000000100010011110101111001111101011100022111121112122111221121122212221122111211111211112212211121212112211111211111111111111111", "positions_angstrom": [[3.708, 1.075, 10.523], [9.346, 0.358, 11.296], [0.7, 6.542, 11.387], [5.177, 0.056, 7.214], [10.236, 8.836, 7.6], [8.065, 0.122, 8.913], [8.72, 9.326, 13.988], [2.613, 5.221, 14.869], [6.001, 0.561, 12.956], [1.141, 4.42, 7.993], [4.697, 5.555, 6.033], [2.738, 9.383, 14.911], [10.178, 2.544, 12.845], [2.021, 5.082, 5.628], [1.091, 3.98, 6.427], [0.915, 8.033, 12.03], [4.237, 5.058, 14.88], [6.965, 6.523, 7.176], [8.982, 9.914, 10.088], [4.829, 4.127, 9.707], [1.228, 6.396, 9.837], [5.476, 10.496, 8.777], [7.795, 6.656, 9.491], [4.266, 1.364, 6.815], [8.49, 2.088, 7.184], [3.159, 6.142, 6.159], [2.283, 10.496, 5.843], [5.217, 1.033, 10.019], [9.555, 6.384, 11.434], [1.968, 9.852, 10.625], [5.401, 4.762, 11.092], [9.384, 10.019, 6.804], [2.674, 8.983, 6.357], [4.204, 9.258, 6.934], [2.622, 1.268, 6.827], [8.585, 3.684, 6.84], [8.774, 4.814, 8.021], [2.877, 6.382, 7.746], [2.23, 0.841, 10.002], [6.706, 0.15, 6.607], [2.934, 7.616, 5.475], [1.292, 8.655, 7.188], [2.917, 9.18, 13.269], [8.154, 0.487, 7.335], [1.854, 2.555, 6.248], [8.204, 8.684, 10.986], [3.237, 4.516, 9.574], [6.052, 9.568, 13.633], [5.433, 2.598, 9.681], [9.471, 7.399, 7.407], [8.408, 8.425, 15.325], [7.084, 4.106, 6.249], [2.141, 2.779, 13.411], [1.109, 1.95, 12.432], [5.972, 0.495, 11.341], [2.278, 0.381, 15.278], [10.009, 3.853, 5.994], [5.543, 4.683, 8.397], [4.69, 5.799, 16.224], [6.894, 6.764, 11.918], [8.196, 7.057, 10.94], [7.42, 5.069, 16.462], [1.72, 9.431, 12.177], [2.164, 1.002, 8.387], [6.096, 5.339, 12.42], [2.068, 5.464, 8.809], [4.097, 9.074, 15.865], [1.372, 1.955, 10.822], [7.964, 6.994, 14.621], [8.352, 6.4, 8.039], [6.032, 5.204, 6.923], [10.206, 9.215, 9.18], [9.39, 3.322, 21.88], [1.884, 10.183, 21.262], [7.777, 6.926, 18.264], [8.177, 3.019, 15.364], [4.756, 3.534, 15.11], [10.156, 5.058, 19.906], [3.327, 8.583, 21.71], [5.346, 3.854, 18.295], [10.229, 3.371, 17.688], [8.444, 4.855, 14.69], [9.968, 8.666, 23.525], [5.837, 3.606, 20.33], [1.915, 1.588, 23.186], [3.096, 1.546, 21.524], [9.111, 1.828, 16.875], [4.811, 5.523, 20.321], [6.304, 2.971, 16.597], [4.144, 3.365, 21.676], [8.701, 1.403, 21.676], [0.612, 0.083, 19.571], [4.638, 1.423, 16.716], [6.825, 4.739, 22.421], [5.916, 0.054, 20.58], [2.914, 8.144, 19.813], [9.781, 7.016, 21.639], [7.227, 7.729, 23.451], [5.952, 6.603, 22.5], [10.025, 0.244, 17.815], [9.895, 10.158, 21.385], [1.519, 3.538, 21.387], [1.996, 8.634, 23.34], [6.905, 1.927, 20.832], [0.984, 0.297, 12.819], [0.641, 6.909, 23.1], [1.738, 6.798, 21.401], [2.047, 1.674, 19.738], [6.355, 7.714, 19.486], [2.331, 5.102, 19.627], [1.907, 5.013, 23.409], [5.708, 10.366, 15.648], [10.034, 1.76, 20.035], [7.618, 9.282, 19.731], [9.215, 0.809, 13.349], [4.646, 1.594, 19.773], [8.734, 5.226, 21.641], [2.406, 6.825, 17.681], [1.002, 3.41, 19.302], [1.598, 8.403, 15.494], [0.978, 6.756, 19.294], [3.038, 5.159, 21.701], [0.527, 3.371, 23.081], [2.7, 3.33, 17.927], [8.397, 8.526, 22.046], [9.91, 1.406, 23.368], [3.524, 8.659, 18.002], [7.604, 4.583, 19.936], [0.163, 8.572, 19.251], [7.394, 10.319, 22.044], [3.88, 5.292, 18.254], [9.931, 5.197, 23.421], [4.966, 5.702, 13.533], [5.411, 8.374, 21.263], [7.418, 6.904, 21.056], [2.427, 10.367, 18.106], [3.956, 6.749, 22.762], [4.322, 0.007, 21.948], [5.01, 7.086, 18.139], [7.134, 1.013, 16.438], [8.711, 4.912, 18.253], [6.962, 8.754, 16.108], [7.762, 2.954, 17.982], [0.702, 10.256, 22.974], [7.317, 8.325, 13.032], [1.061, 6.534, 16.078], [3.41, 1.991, 14.917], [7.356, 1.341, 13.308], [9.582, 8.51, 16.374], [10.424, 5.161, 14.745], [8.963, 8.653, 18.244], [7.31, 4.537, 13.074], [3.462, 1.579, 18.234], [0.496, 10.021, 16.156], [1.391, 5.361, 12.174], [5.187, 9.513, 18.869], [1.334, 4.499, 13.747], [9.923, 0.934, 15.24], [4.883, 1.072, 14.019], [10.374, 6.128, 17.675], [6.402, 6.772, 16.609]]}, "structure_after_r2SCAN": {"cell_angstrom": [10.5, 10.5, 29.0], "elements": "O O Si Si Si O O O Si O O Si O O Si O Si O Si Si O O O O O Si O Si O O O O Si O Si Si O O Si O O O O Si O O O O O O Si O O Si O O O O O O Si O Si O Si Si O O O Si Si O O O O O O O Hf O O Hf O Hf O Hf Hf O Hf O Hf Hf O O Hf O O O Hf O O O O O O Hf O O Hf O O Hf O O Hf O Hf O Hf O Hf Hf Hf O Hf O Hf O O O Hf O O O O O O O O O Hf O O Hf Mg Mg Mg O O O Mg O Ga Mg O O Ga O O O Mg", "tags": "11100011100110011011101000011110000000100010011110101111001111101011100022111121112122111221121122212221122111211111211112212211121212112211111211111111111111111", "positions_angstrom": [[3.742, 1.05, 10.544], [9.396, 0.427, 11.251], [0.751, 6.596, 11.362], [5.177, 0.056, 7.214], [10.236, 8.836, 7.6], [8.065, 0.122, 8.913], [8.826, 9.452, 13.857], [2.735, 5.303, 14.781], [6.08, 0.636, 12.889], [1.141, 4.42, 7.993], [4.697, 5.555, 6.033], [2.888, 9.487, 14.768], [10.285, 2.656, 12.763], [2.021, 5.082, 5.628], [1.091, 3.98, 6.427], [0.966, 8.084, 12.004], [4.356, 5.158, 14.784], [6.965, 6.523, 7.176], [9.015, 9.954, 10.079], [4.826, 4.146, 9.708], [1.222, 6.432, 9.793], [5.476, 10.496, 8.777], [7.833, 6.665, 9.492], [4.266, 1.364, 6.815], [8.49, 2.088, 7.184], [3.159, 6.142, 6.159], [2.283, 10.496, 5.843], [5.237, 1.046, 10.006], [9.607, 6.431, 11.442], [1.965, 9.874, 10.55], [5.432, 4.806, 11.06], [9.384, 10.019, 6.804], [2.674, 8.983, 6.357], [4.204, 9.258, 6.934], [2.622, 1.268, 6.827], [8.585, 3.684, 6.84], [8.774, 4.814, 8.021], [2.877, 6.382, 7.746], [2.265, 0.868, 9.99], [6.706, 0.15, 6.607], [2.934, 7.616, 5.475], [1.292, 8.655, 7.188], [3.042, 9.279, 13.122], [8.154, 0.487, 7.335], [1.854, 2.555, 6.248], [8.26, 8.724, 10.966], [3.233, 4.528, 9.578], [6.155, 9.657, 13.574], [5.405, 2.613, 9.663], [9.471, 7.399, 7.407], [8.57, 8.535, 15.193], [7.084, 4.106, 6.249], [2.257, 2.841, 13.34], [1.205, 2.017, 12.386], [6.054, 0.515, 11.28], [2.42, 0.479, 15.139], [10.009, 3.853, 5.994], [5.543, 4.683, 8.397], [4.843, 5.904, 16.107], [6.937, 6.836, 11.867], [8.257, 7.1, 10.922], [7.572, 5.172, 16.297], [1.771, 9.488, 12.116], [2.164, 1.002, 8.387], [6.161, 5.417, 12.354], [2.068, 5.464, 8.809], [4.239, 9.18, 15.72], [1.448, 2.021, 10.777], [8.129, 7.104, 14.482], [8.352, 6.4, 8.039], [6.032, 5.204, 6.923], [10.206, 9.215, 9.18], [9.579, 3.481, 21.712], [2.073, 10.342, 21.094], [7.967, 7.053, 18.098], [8.371, 3.113, 15.207], [4.902, 3.645, 14.977], [10.342, 5.208, 19.747], [3.516, 8.742, 21.542], [5.533, 4.01, 18.162], [10.404, 3.498, 17.531], [8.582, 4.946, 14.537], [10.158, 8.825, 23.357], [6.045, 3.776, 20.204], [2.104, 1.747, 23.018], [3.285, 1.705, 21.356], [9.279, 1.947, 16.762], [5.017, 5.706, 20.184], [6.465, 3.093, 16.475], [4.333, 3.524, 21.508], [8.89, 1.562, 21.508], [0.784, 0.224, 19.417], [4.787, 1.551, 16.594], [7.014, 4.898, 22.253], [6.107, 0.207, 20.415], [3.11, 8.293, 19.656], [9.97, 7.175, 21.471], [7.416, 7.888, 23.284], [6.141, 6.762, 22.332], [10.169, 0.342, 17.682], [10.084, 10.317, 21.217], [1.709, 3.697, 21.219], [2.185, 8.793, 23.172], [7.083, 2.086, 20.68], [1.049, 0.364, 12.749], [0.83, 7.068, 22.932], [1.927, 6.957, 21.234], [2.224, 1.829, 19.565], [6.55, 7.865, 19.321], [2.525, 5.253, 19.466], [2.096, 5.172, 23.242], [5.854, 10.476, 15.581], [10.213, 1.915, 19.856], [7.812, 9.431, 19.563], [9.277, 0.952, 13.293], [4.821, 1.73, 19.614], [8.924, 5.385, 21.473], [2.589, 6.978, 17.524], [1.183, 3.566, 19.134], [1.744, 8.503, 15.322], [1.163, 6.899, 19.142], [3.227, 5.318, 21.533], [0.716, 3.53, 22.913], [2.874, 3.472, 17.75], [8.586, 8.685, 21.878], [10.1, 1.565, 23.2], [3.703, 8.796, 17.855], [7.802, 4.733, 19.768], [0.352, 8.707, 19.092], [7.583, 10.478, 21.876], [4.072, 5.439, 18.116], [10.12, 5.356, 23.253], [5.048, 5.838, 13.45], [5.6, 8.533, 21.095], [7.606, 7.062, 20.889], [2.583, 10.492, 17.949], [4.146, 6.908, 22.594], [4.512, 0.166, 21.78], [5.199, 7.234, 17.983], [7.29, 1.144, 16.323], [8.897, 5.052, 18.091], [7.133, 8.863, 15.99], [7.935, 3.101, 17.826], [0.892, 10.415, 22.806], [7.399, 8.416, 12.955], [1.238, 6.646, 15.934], [3.542, 2.1, 14.848], [7.414, 1.453, 13.215], [9.762, 8.615, 16.216], [10.553, 5.251, 14.639], [9.151, 8.798, 18.086], [7.378, 4.601, 12.973], [3.619, 1.717, 18.102], [0.669, 10.129, 16.029], [1.487, 5.423, 12.111], [5.39, 9.668, 18.663], [1.458, 4.552, 13.678], [10.074, 1.029, 15.132], [4.973, 1.152, 13.942], [10.57, 6.247, 17.52], [6.569, 6.88, 16.469]]}, "run_times": ["melt and quench of 2 cells with the learned potential PET-MAD, 64 runs (161 atoms): 2,047 to 5,762 s each on 4 vCPUs (AMD EPYC, Intel Xeon).", "r²SCAN relaxation, 128 runs (161 atoms): 95 to 1,109 s each on 16 vCPUs (AMD EPYC, Intel Xeon).", "HSE06 single point, 4 runs (161 atoms): 437 to 727 s each on 16 vCPUs (AMD EPYC, Intel Xeon)."]}